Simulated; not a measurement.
{"formula": "Sr4Sb6O19", "space_group": "I23", "property": "piezoelectric response", "method": {"name": "r²SCAN, from the Berry phases and stresses of strained cells, the Born charges and the vibrations at Γ, at 0 K", "program": "dft", "known_error": "In our tests of r²SCAN on three crystals like wurtzite, d₃₃ was 2 to 20% from the measured one, and a soft crystal's coefficients, or those whose electrons' and atoms' parts largely cancel, can be much further off."}, "notes": ["The coefficients are the independent ones of one domain, in Voigt's notation, with x along a and y in the plane of a and b. e is for a held strain, and d for a free crystal. Both change sign in the inverted crystal.", "The values leave out spin–orbit coupling.", "The remaining notes are on the crystal's structure and ground state.", "The gap in r²SCAN is typically 20 to 30% too narrow, by our tests."], "values": {"largest_longitudinal_e_C_per_m2": 0.35, "largest_longitudinal_d_pC_per_N": 5.1, "largest_shear_d_pC_per_N": 8.8, "size_of_hydrostatic_d_pC_per_N": 0.0, "largest_longitudinal_g_mV_m_per_N": 52.5, "largest_thickness_coupling_k2_percent": 0.9, "largest_shear_thickness_coupling_k2_percent": 2.7, "largest_clamped_film_e31f_C_per_m2": 0.44, "largest_harvesting_figure_GPa": 2.0, "e_C_per_m2": {"e14": -0.3}, "d_pC_per_N": {"d14": -8.8}, "elastic_constants_GPa": {"C11": 207, "C12": 37.0, "C44": 34.2}}, "structure": {"cell": {"a": 9.382}, "sites": [["Sr", "8c", 0.147, 0.147, 0.147], ["Sb", "12e", 0.162, 0.5, 0], ["O", "2a", 0, 0, 0], ["O", "12d", 0.3599, 0, 0], ["O", "24f", 0.0108, 0.2885, 0.6657]], "relaxed_in": "r²SCAN", "starting_structure": "a calculated one from the Alexandria database"}, "ground_state": {"method": "r²SCAN", "program": "dft", "energy_above_hull_meV_per_atom": 32, "magnetic_order": "none"}, "notes_on_the_results": {"notes": ["The longitudinal e is largest in size along [111], at −0.35 C/m². Of that, +0.06 comes from the electrons with the atoms held, and −0.41 from the atoms' shifts, to which the vibration at 92 cm⁻¹ (75% Sr, 13% Sb and 12% O, by kinetic energy) gives −0.45.", "A plate's most nearly longitudinal thickness vibration has a coupling k² of up to 0.9%, with the plate's normal along [111]. Along it, the static permittivity with the cell held is 10.6, and the stiffness against stretching is 139 GPa. A shear thickness vibration's k² is up to 2.7%, with the normal along (x, y, z) = (0.71, 0.00, 0.71). Its motion is along (x, y, z) = (0.00, 1.00, 0.00), with an e of 0.30 C/m² in size and a stiffness at zero field of 34.2 GPa. The static permittivity along that normal is 10.6.", "In a film that its substrate holds in the plane, the transverse coefficient e₃₁,f, which is the charge on its faces for a stretch in the plane, is up to 0.44 C/m² in size, with the film's normal along (x, y, z) = (0.39, 0.39, 0.83). With that normal, e₃₁,f is +0.44 C/m² for a stretch along (x, y, z) = (0.71, −0.71, 0.00), against +0.13 for one across that. Of the +0.44, −0.07 comes from the electrons with the atoms held, and +0.51 from the atoms' shifts, to which the vibration at 92 cm⁻¹ (75% Sr, 13% Sb and 12% O, by kinetic energy) gives +0.56. The harvesting figure e₃₁,f²/ε is up to 2.0 GPa, with the normal along (x, y, z) = (0.39, 0.39, 0.83), where the film's relative permittivity is 10.7.", "In size, the largest longitudinal d is 5.1 pC/N, along [111]. The largest voltage coefficient g of a plate with electrodes on its faces, which is d over the free crystal's permittivity, both along its normal, is 52.5 mV m/N, along [111]. The largest shear coefficient of any cut is 8.8 pC/N in size, with the field along [001], and the shear in the plane normal to the field. The crystal isn't polar, so an equal pressure on all sides gives no polarisation."]}, "run_times": {"this_property": ["r²SCAN DFPT Γ-point phonons, permittivity and Born charges with their ground state (29 atoms, 32 k-points, further k-points of its own for the field's response): 81 s on 16 vCPUs (Intel Xeon).", "r²SCAN single point with Berry-phase polarisation, 3 runs (29 atoms, 3×3×3 k-mesh): 18 to 46 s each on 4 vCPUs (Intel Xeon), summing to 1.7 min.", "Together these used 28 vCPU-minutes."]}}